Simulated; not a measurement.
{"formula": "Cu3InO6", "space_group": "Cmmm", "property": "orbital make-up of the electronic states", "method": {"name": "r²SCAN, with Löwdin's projections of the states", "program": "our DFT code", "known_error": "In our tests on 61 crystals, our DFT code and VASP agreed within 0.05 eV on a centre and 1 point on a share nine times in ten, but another choice of orbitals often changes a share by 10 to 60% of itself, and typically moves a centre by 0.1 eV, or by 0.3 for an early metal's d and 0.7 for a metal's p."}, "notes": ["Our DFT code projects the states on free atoms' orbitals, made orthogonal by Löwdin's method, and our own script averages over energy, so counts and shares are approximate.", "A shell's centre is the mean energy of the middle 80% of its filled states, over all its element's atoms, and its marks are the means around their 10% and 90% points. Its count includes its share of the bonds, so a formally empty shell has one too.", "What a shell has below the lowest energy that is counted, as in the 2s bands of N, O and F, is left out, so its count can be short.", "Energies are from the valence-band top, and states are counted down to −12 eV, or −17 for In 5s. A shell may have gaps between its marks, so its centre is a mean and needn't be a level. Weight in a distant band can pull a mark far out, and the centre too.", "The shares of the highest filled and the lowest empty state are means over any states that are degenerate with them. Those within 0.3 eV can differ, since a flatter band nearby can outweigh that state.", "The rest of the states lies in shells that aren't named, such as most elements' outer s, or in no orbital, as between the atoms. Most metals' empty p shells aren't projected on, so their neighbours' counts and shares take in part of that weight.", "These states are calculated without spin–orbit coupling, which would split In 5p.", "The remaining notes are on the crystal's structure and ground state.", "r²SCAN can choose the wrong magnetic order, or give one to a crystal that really has none."], "caution": "The crystal's structure or ground state is in some doubt; see the notes after the results.", "values": {"filled_shells": {"Cu 3d": {"electrons_per_atom": 8.9, "centre_eV": -3.64, "lower_mark_eV": -5.9, "upper_mark_eV": -1.7}, "In 5s": {"electrons_per_atom": 0.5, "centre_eV": -5.15, "lower_mark_eV": -6.7, "upper_mark_eV": -2.7}, "In 5p": {"electrons_per_atom": 0.7, "centre_eV": -3.74, "lower_mark_eV": -6.2, "upper_mark_eV": -1.4}, "O 2p": {"electrons_per_atom": 4.9, "centre_eV": -3.3, "lower_mark_eV": -6.2, "upper_mark_eV": -0.8}}, "shares_within_0.3_eV_of_the_valence_band_top_percent": {"O 2p": 69, "Cu 3d": 27, "the rest": 3}, "shares_within_0.3_eV_of_the_conduction_band_bottom_percent": {"O 2p": 48, "Cu 3d": 47, "In 5p": 1, "the rest": 5}, "shares_of_the_highest_filled_state_percent": {"O 2p": 71, "Cu 3d": 26, "the rest": 3}, "shares_of_the_lowest_empty_state_percent": {"O 2p": 48, "Cu 3d": 46, "the rest": 5}}, "structure": {"cell": {"a": 6.859, "b": 9.628, "c": 3.141}, "sites": [["Cu", "2a", 0, 0, 0], ["Cu", "4f", 0.25, 0.25, 0.5], ["In", "2b", 0.5, 0, 0], ["O", "4j", 0, 0.3475, 0.5], ["O", "8p", 0.1938, 0.1276, 0]], "relaxed_in": "r²SCAN", "starting_structure": "a calculated one from the Alexandria database"}, "ground_state": {"method": "r²SCAN", "program": "our DFT code", "energy_above_hull_meV_per_atom": 40, "magnetic_order": "antiferromagnetic"}, "notes_on_the_results": {"notes": ["The remaining notes are on the crystal's structure and ground state.", "Without a U, the gap in r²SCAN of a compound with moments on an open d shell can be several times too narrow."]}, "run_times": {"this_property": ["Our DFT code, r²SCAN single point with density of states (20 atoms, 7×7×7 k-mesh, 12×12×12 k-mesh for the density of states, spin-polarised): 72 s on 16 vCPUs (AMD EPYC)."]}}